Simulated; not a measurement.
{"formula": "LiAlP4O12", "space_group": "Pbcn", "property": "effective masses", "method": {"name": "r²SCAN without spin–orbit coupling or phonons, as the bare bands' conductivity masses, averaged over each edge's carriers at 300 K", "program": "The DFT code and BoltzTraP2 26.3.1", "known_error": "We have no test on bands as narrow as its holes', whose masses depend strongly on the functional, and whose real carriers often hop as small polarons, while in our tests the electrons' masses of 12 semiconductors were 8% off HSE06's."}, "notes": ["A carrier's mass is the harmonic mean over directions.", "The distance to the next band is the least at one k-point, among the states within 0.1 eV of the edge.", "The remaining notes are on the crystal's structure and ground state.", "The gap in r²SCAN is typically 20 to 30% too narrow, by our tests."], "values": {"electron_mass_mₑ": 0.56, "electron_masses_by_direction_mₑ": {"along b": 0.54, "along a": 0.54, "along c": 0.61}, "electron_density_of_states_mass_mₑ": 0.56, "effective_density_of_conduction_states_at_300_K_per_cm3": 1.1e+19, "conduction_bottom_at": "Γ", "distance_to_the_next_conduction_band_eV": 0.81, "hole_mass_mₑ": 8.0, "hole_masses_by_direction_mₑ": {"along c": 4.7, "along b": 7.6, "along a": 30}, "hole_density_of_states_mass_mₑ": 7.4, "effective_density_of_valence_states_at_300_K_per_cm3": 5.1e+20, "valence_top_at": "Γ", "distance_to_the_next_valence_band_eV": 0.0}, "structure": {"cell": {"a": 12.454, "b": 8.256, "c": 8.942}, "sites": [["Li", "4c", 0, 0.0071, 0.25], ["Al", "4c", 0, 0.3673, 0.25], ["P", "8d", 0.1387, 0.1814, 0.0058], ["P", "8d", 0.1482, 0.4645, 0.5111], ["O", "8d", 0.0625, 0.1986, 0.1358], ["O", "8d", 0.067, 0.4729, 0.6336], ["O", "8d", 0.1041, 0.0906, 0.8735], ["O", "8d", 0.1203, 0.3659, 0.3772], ["O", "8d", 0.1802, 0.3577, 0.9592], ["O", "8d", 0.2442, 0.1042, 0.0802]], "relaxed_in": "r²SCAN", "starting_structure": "a calculated one from the Materials Project"}, "ground_state": {"method": "r²SCAN", "program": "dft", "energy_above_hull_meV_per_atom": 1, "magnetic_order": "none"}, "run_times": {"this_property": ["r²SCAN single point with band energies, 6 runs (72 atoms, 18 k-points): from 27 s (bands at 20 k-points) to 2.5 min (bands at 320 k-points) on 16 vCPUs (AMD EPYC), summing to 9.5 min.", "BoltzTraP2, band interpolation and Boltzmann transport (72 atoms, 20 bands, 281 irreducible k-points): 7 s on 4 vCPUs (Intel Xeon).", "Together these used 2.5 vCPU-hours."]}}